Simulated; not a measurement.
{"formula": "KInP2S7", "space_group": "C2", "property": "band gap", "method": {"name": "HSE06, without phonons or spin–orbit coupling, but for the values that name the coupling", "program": "dft", "known_error": "In our tests on 150 semiconductors to which it gave 1 to 4 eV, HSE06 missed the measured gap by 0.3 eV on average, and was up to about 1 eV too narrow in ionic ones."}, "values": {"band_gap_eV": 3.2, "gap_type": "direct", "valence_top_at": "Γ", "conduction_bottom_at": "Γ", "least_direct_gap_eV": 3.2, "band_gap_with_spin_orbit_eV": 3.2}, "structure": {"cell": {"a": 8.796, "b": 10.097, "c": 6.415, "beta": 98.08}, "sites": [["K", "2a", 0, 0, 0], ["In", "2b", 0, 0.5846, 0.5], ["P", "4c", 0.2003, 0.2471, 0.586], ["S", "2b", 0, 0.1257, 0.5], ["S", "4c", 0.1493, 0.4095, 0.748], ["S", "4c", 0.1726, 0.6248, 0.2072], ["S", "4c", 0.197, 0.772, 0.6721]], "relaxed_in": "r²SCAN", "starting_structure": "a measured one from the Crystallography Open Database"}, "measured": ["The measured optical gap is 2.4 ± 0.1 eV, at room temperature, by diffuse reflectance, on a powder, taken here to be of the form with space group C2 (Cropek et al., Crystals, 2022).", "A measured optical gap includes the effect of vibrations, which usually narrow it, by as much as 1 eV in the widest gaps. The exciton's binding lowers it too, and only some calculations include that. It can lie above a calculated one where the gap is indirect or forbidden, or where it is read from a Tauc plot, which depends on the kind of transition that is assumed."], "ground_state": {"method": "r²SCAN", "program": "dft", "energy_above_hull_meV_per_atom": 0, "band_gap_eV": 2.52, "magnetic_order": "none"}, "notes_on_the_results": {"notes": ["Spin–orbit coupling doesn't change the gap in r²SCAN on this structure, and so is taken not to change HSE06's."]}, "run_times": {"this_property": ["HSE06 single point with band energies (11 atoms, 36 k-points, bands at 7 k-points): 30 s on 16 vCPUs (AMD EPYC).", "r²SCAN+SOC single point with band energies (11 atoms, 36 k-points, with a search for the band edges over many further k-points): 41 s on 16 vCPUs (AMD EPYC).", "Together these used 19 vCPU-minutes.", "Of these, the runs added for a study of the band edges with spin–orbit coupling (methods run: r²SCAN+SOC) used 11 vCPU-minutes.", "A calculation may also rest on runs that weren't added for it."]}}